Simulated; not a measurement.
{"formula": "TiVW14", "space_group": "Cmmm", "property": "optical response and colour of a metal", "method": {"name": "r²SCAN", "program": "dft", "known_error": "In our tests on 21 metals, its reflectance near 633 nm missed the measured one by 4 percentage points in the median, but by 19 to 28 in copper, TiN and AuAl₂, and in an earlier test by 38 in VN."}, "notes": ["The spectrum is that of independent particles, without local fields or spin–orbit coupling. The free electrons' damping isn't calculated, but taken as 0.1 eV. The transitions between bands are smeared by 0.1 eV, and their lifetimes, which would smooth peaks and dips, are left out.", "A reflectance is a flat surface's at normal incidence, and the colour is that of its mirror reflection in daylight. They and ε are means over polarisations. The film is free-standing and has that mean ε, and the sunlight is AM1.5G. The sphere is far smaller than the wavelength, and a value for a range is a mean over photon energy.", "The lowest plasmon is taken as the first energy at which ε₁ rises through zero with an ε₂ under 2, or under 5 if that zero is sharp. The strongest peak of energy loss can lie far higher. Over 8 eV ε₁ often grazes zero, so the plasmon can be many eV wide, and another zero could have counted. Its energy hasn't been tested against measurement."], "values": {"unscreened_plasma_energy_of_free_electrons_eV": 5.95, "least_unscreened_plasma_energy_over_polarisations_eV": 5.85, "polarisation_of_plasmon_and_onset": "none, as they are those of the mean ε", "lowest_plasmon_eV": 16.0, "interband_onset_eV": null, "reflectance_percent": {"450 nm": 53, "550 nm": 55, "633 nm": 58, "650 nm": 59}, "permittivity_at_633_nm": {"ε1": -1.1, "ε2": 25}, "interband_ε2": {"0.5 eV": 43, "0.75 eV": 34, "1 eV": 35, "1.25 eV": 36, "1.5 eV": 32, "2 eV": 25, "3 eV": 20, "5 eV": 22}, "plasmonic_quality_−ε1/ε2_at_633_nm": 0.04, "colour_CIELAB": {"L*": 79, "a*": 1, "b*": 3, "C*": 3}, "sunlight_absorbed_by_an_opaque_piece_percent": 37, "daylight_through_a_10_nm_film_percent": 19, "width_of_hyperbolic_range_eV": 0.0, "absorption_of_a_small_sphere_in_water_um2_per_um3": {"400 to 700 nm": 11, "700 to 1350 nm": 4.2}, "mean_interband_ε2_from_800_to_2500_nm": 35}, "structure": {"cell": {"a": 6.313, "b": 8.931, "c": 8.912}, "sites": [["Ti", "2a", 0, 0, 0], ["V", "2b", 0.5, 0, 0], ["W", "2c", 0.5, 0, 0.5], ["W", "2d", 0, 0, 0.5], ["W", "4e", 0.25, 0.25, 0], ["W", "4f", 0.25, 0.25, 0.5], ["W", "8n", 0, 0.2496, 0.2479], ["W", "8o", 0.2518, 0, 0.2498]], "relaxed_in": "r²SCAN", "starting_structure": "a calculated one from the Alexandria database"}, "ground_state": {"method": "r²SCAN", "program": "dft", "energy_above_hull_meV_per_atom": 14, "magnetic_order": "none"}, "notes_on_the_results": {"notes": ["The free electrons' plasma energy is 5.95 eV (6.0 along a, 5.9 along b and 6.0 along c). The mean ε₁ first rises through zero at 2.14 eV, but with an ε₂ of 23 that is too damped to count as a plasmon. The lowest zero that is sharp, or has little loss, is the plasmon at 16.00 eV.", "Up to 8 eV, the mean ε₂ of the transitions between bands has a local peak of 23 at 5.5 eV. It is already over 1 at 0.3 eV, the lowest energy that is looked at, so no onset is given. A clear window, in which it stays under 1 just above the plasmon, is looked for only where the plasmon lies under 5 eV.", "The absorption of a small sphere of it in water has no strong, clear peak between 0.5 and 5 eV, but rises to 24 μm² per μm³ by 5 eV. The sphere's plasmon needs ε₁ near −3.5 and a small ε₂.", "From 4.99 eV to 5.10 eV, ε₁ is negative for one polarisation and positive for another. But to count as hyperbolic it has to be larger in size than ε₂ in both, and no such range is 0.05 eV wide. Within that stretch it comes nearest at 5.03 eV, where ε is −0.78 + 22i along a, 0.54 + 22i along b and 0.61 + 21i along c."]}, "run_times": {"this_property": ["r²SCAN single point with independent-particle optics (16 atoms, 256 k-points, 270 bands, k·p interpolation between the k-points): 2.1 min on 16 vCPUs (AMD EPYC)."]}}